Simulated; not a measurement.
{"formula": "Li4FeSbO6", "space_group": "C2", "property": "orbital make-up of the electronic states", "method": {"name": "r²SCAN+U (U = 2.5 eV on Fe), with Löwdin's projections of the states", "program": "our DFT code", "known_error": "In our tests on eleven compounds of Cr to Ni, VASP's U, which acts on other orbitals than our DFT code's, gave the d states 1 to 9 points more of the valence edge, in one made the lowest empty state another band's, and moved the d states' centre up by up to 0.4 eV and the anion's p down by up to 0.6 in the five where those were compared, while another choice of orbitals often changes a share by 10 to 60% of itself."}, "notes": ["Our DFT code projects the states on free atoms' orbitals, made orthogonal by Löwdin's method, and our own script averages over energy, so counts and shares are approximate.", "A shell's centre is the mean energy of the middle 80% of its filled states, over all its element's atoms, and its marks are the means around their 10% and 90% points. Its count includes its share of the bonds, so a formally empty shell has one too.", "What a shell has below the lowest energy that is counted, as in the 2s bands of N, O and F, is left out, so its count can be short.", "Energies are from the valence-band top, and states are counted down to −12 eV, or −17 for Sb 5s. A shell may have gaps between its marks, so its centre is a mean and needn't be a level. Weight in a distant band can pull a mark far out, and the centre too.", "The U lowers the filled states of the shell that it acts on and raises the empty ones, so these figures depend on its size.", "The shares of the highest filled and the lowest empty state are means over any states that are degenerate with them. Those within 0.3 eV can differ, since a flatter band nearby can outweigh that state.", "The rest of the states lies in shells that aren't named, such as most elements' outer s, or in no orbital, as between the atoms. Most metals' empty p shells aren't projected on, so their neighbours' counts and shares take in part of that weight.", "These states are calculated without spin–orbit coupling, which would split Sb 5p.", "The remaining notes are on the crystal's structure and ground state.", "In our tests on oxides, the gap in r²SCAN with a U missed measured ones by 0.5 eV on average, and was about as often too wide as too narrow.", "r²SCAN+U can choose the wrong magnetic order, or give one to a crystal that really has none."], "structure": {"cell": {"a": 5.173, "b": 8.922, "c": 5.151, "beta": 109.9}, "sites": [["Li", "2a", 0, 0, 0], ["Li", "2a", 0, 0.3187, 0], ["Li", "2a", 0, 0.6673, 0], ["Li", "2b", 0, 0.1607, 0.5], ["Fe", "2b", 0, 0.829, 0.5], ["Sb", "2b", 0, 0.4942, 0.5], ["O", "4c", 0.2242, 0.6578, 0.7348], ["O", "4c", 0.2407, 0.4865, 0.2714], ["O", "4c", 0.2503, 0.8392, 0.2677]], "relaxed_in": "r²SCAN+U (U = 2.5 eV on Fe)", "starting_structure": "a calculated one from the Open Quantum Materials Database"}, "values": {"filled_shells": {"Fe 3d": {"electrons_per_atom": 5.7, "centre_eV": -5.57, "lower_mark_eV": -6.7, "upper_mark_eV": -1.7}, "Sb 5s": {"electrons_per_atom": 0.7, "centre_eV": -7.86, "lower_mark_eV": -8.1, "upper_mark_eV": -6.6}, "Sb 5p": {"electrons_per_atom": 1.1, "centre_eV": -4.66, "lower_mark_eV": -6.0, "upper_mark_eV": -3.3}, "O 2p": {"electrons_per_atom": 5.2, "centre_eV": -2.49, "lower_mark_eV": -5.2, "upper_mark_eV": -0.9}}, "shares_within_0.3_eV_of_the_valence_band_top_percent": {"O 2p": 81, "Fe 3d": 16, "the rest": 3}, "shares_within_0.3_eV_of_the_conduction_band_bottom_percent": {"Fe 3d": 89, "O 2p": 8, "Sb 5s": 1, "the rest": 1}, "shares_of_the_highest_filled_state_percent": {"O 2p": 82, "Fe 3d": 15, "the rest": 2}, "shares_of_the_lowest_empty_state_percent": {"Fe 3d": 88, "O 2p": 6, "Sb 5s": 3, "the rest": 3}}, "ground_state": {"method": "r²SCAN+U", "program": "our DFT code", "energy_above_hull_meV_per_atom": 0, "magnetic_order": "antiferromagnetic"}, "run_times": {"this_property": ["Our DFT code, r²SCAN+U single point with density of states (24 atoms, 75 k-points, 924-point k-mesh for the density of states, spin-polarised): 3.9 min on 16 vCPUs (Intel Xeon)."]}}